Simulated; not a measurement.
{"case": "Al in place of Si at the interface of Sc₃Si₅(11-20) on Si(001)", "method": "The results below are calculated by density functional theory, and not measured. Each follows the name of its functional. The learned potential PET-MAD relaxed 281 starting structures. From its lowest and displacements of the best, r²SCAN in our DFT code (PAW, 500 eV, Gaussian smearing of 0.1 eV) relaxed 28 to 0.02 eV/Å on a shifted 3×2 k-mesh, and gave the listed sites' values on 6×4. The slab has a dipole correction. Its two ends are held, at the distance that PET-MAD's relaxation or else the clean cell gave, unless r²SCAN's stress across it was over 0.3 GPa and so reset that. HSE06, also in our DFT code, ran on the whole cell at r²SCAN's structures. Its value is its difference from r²SCAN on 3×2, added to r²SCAN's. Taking that on 2×1 instead moves the energies and shifts that are given by up to 0.05 eV. For 5 of HSE06's sites our DFT code warned that a state with a gap or unpaired electrons might lie lower, which wasn't pursued. Band edges are the bulk crystal's in the same functional, placed in the cell by the potential at its atoms. For the lower density, only each region's lowest site, and any undistorted rival of a distorted one, were relaxed again by r²SCAN in a wider cell, with spin where they had it and values on 3×3. The meshes leave a change of under about 0.03 eV between the densities unresolved. A site has spin only where a moment is given. Nothing has spin–orbit coupling.", "check_against_measurements": "This method failed its check against measurements: r²SCAN missed 14 segregation and partition energies at silicides and germanides by 0.46 eV (root mean square), against 0.28 eV for guessing zero, though nearly all of those rest on one study each and about half weren't at equilibrium. Its shifts at the lowest site missed 22 measured changes in the effective barrier, mostly at unknown densities of dopant, by 0.26 eV, against 0.29 eV for guessing no change, and had the right sign for only 11 of the 15 that were 0.1 eV or more. No measurement tested the segregation energy from the semiconductor's interior, which site is lowest, the barriers themselves, or any value in HSE06 or at the lower density.", "numerical_checks": "In 24 cases at contacts, r²SCAN single points in VASP came within 0.08 eV of our DFT code's for one segregation energy each and any shift, and a finer k-mesh moved those by up to 0.04 eV. A longer search found no lower site for that energy but for a form of Se in Si that only a dense sheet can take. A slab thinner by a fifth moved four dopants' energies at one contact by up to 0.07 eV from the semiconductor's interior and 0.13 eV from the metal's.", "limits": "This is one ordered interface at 0 K, with one dopant atom in each cell. It has no steps, dislocations, vacancies, clusters or second phases, which can dominate a real sample, and nothing tests whether so much of the dopant would dissolve.", "interface": "Calculated figures here are r²SCAN's, unless another method is named. Sc₃Si₅ (AlB₂ type with ordered vacancies, space group P-62m, with a = 6.30 and c = 3.89 Å before straining) is laid with its (11-20) face on Si(001), and its [0 0 0 1] direction along the semiconductor's [1 −1 0]. The semiconductor has r²SCAN's own lattice, and the contact is strained to fit it, by −0.9% along that direction and +5.8% across it. That leaves it under a mean tension of 2.7 GPa, which a relaxed film lacks. That stress lowers a dopant's energy inside the contact by about 0.08 eV for each 5 Å³ that it adds, and does the opposite for one that shrinks the crystal. This orientation was picked because it fits a small cell, and needn't be the one in which a real film grows. The Si ends in a plane of 6 Si, with 1 bond between those atoms. The next plane has 4 Si, and the one over it 6 Sc. The bonds from the semiconductor to the contact, up to 1.2 times the sum of the covalent radii, are 12 Si–Sc of 2.97 to 3.13 Å and 8 Si–Si of 2.37 to 2.38 Å. The slab has 29 Å of the semiconductor under 17 Å of the contact. The contact's far face is held on the strained crystal's sites, and is bare. Hydrogen closes every bond of the semiconductor's far face. The learned potential PET-MAD searched over where each crystal ends and how the two lie, with single atoms of Sc and Si added or removed, and r²SCAN relaxed 10 of its lowest structures. The lowest of those was taken. Short anneals with that potential then found no lower arrangement of the same atoms. The search may have missed a lower structure, and kept only abrupt ones, so any mixing or further reaction of the two crystals is left out. The structure wasn't compared with a measured one.", "definitions": "The segregation energy is that of the cell with Al on the lowest site found at the interface, less that with it on the lowest found in one side's interior, both in place of Si. It is negative where the dopant prefers the interface, which reaches from about 3.6 Å under the boundary to 4.2 Å over it. The boundary is the height at which Si, below, meets Sc₃Si₅. The energies in sites count from that lowest site at the interface. Every cell is neutral and has one dopant, so in an interior too the dopants form a sheet. Its carriers can pass to the other side, 1 to 2 nm away, so that reference isn't a bulk crystal's at a set Fermi level. The shift is the doped cell's barrier for electrons less the clean cell's, from the electrostatic potential at the deep atoms of each side, so that it includes any band bending in the first 1 to 2 nm. The barrier for holes changes by as much the other way. A barrier lies between the Fermi level and a band edge of bulk Si, and is negative where the Fermi level is in that band. Al was also tried in place of Sc or as an interstitial, with DFT only where the potential put that near the lowest. Sites that replace different atoms are compared at the chemical potentials that the crystals Si and Sc₃Si₅ set.", "warnings": ["Some of these results are doubtful; see the notes after them."], "dopant_density_in_1e14_per_cm2": 1.12, "segregation_energy_eV": {"from the interior of Si": {"r2SCAN": -1.08, "HSE06": -1.25}, "from the interior of Sc₃Si₅": {"r2SCAN": 0.16, "HSE06": 0.17}}, "electron_barrier_shift_eV": {"r2SCAN": 0.13, "HSE06": 0.2}, "lowest_site_at_the_interface": {"relaxed_in": "r2SCAN", "place": "the first atomic layer of Si", "sort": "in place of Si", "height_over_the_boundary_A": -0.8, "neighbours": "4 Si at 2.41 to 2.47 Å and 2 Sc at 3.00 to 3.10 Å", "replaces_atom": 133}, "partition_energy_eV": {"inside Sc₃Si₅ less inside Si": {"r2SCAN": -1.24, "HSE06": -1.42}}, "barriers_eV": {"r2SCAN": {"clean": {"for electrons": 0.06, "for holes": 0.71}, "doped": {"for electrons": 0.19, "for holes": 0.58}}, "HSE06": {"clean": {"for electrons": 0.14, "for holes": 1.01}, "doped": {"for electrons": 0.34, "for holes": 0.81}}}, "at_a_lower_density_in_r2SCAN": {"dopant_density_in_1e14_per_cm2": 0.56, "segregation_energy_eV": {"from the interior of Si": -0.98, "from the interior of Sc₃Si₅": 0.1}, "electron_barrier_shift_eV": 0.07, "neighbours_at_the_interface": "4 Si at 2.41 to 2.48 Å and 2 Sc at 2.99 to 3.09 Å"}, "sites": [{"relaxed_in": "r2SCAN", "place": "the interior of Si", "sort": "in place of Si", "height_over_the_boundary_A": -15.6, "neighbours": "4 Si at 2.41 to 2.43 Å", "replaces_atom": 63, "counts_as_the_interface": false, "energy_eV": {"r2SCAN": 1.08, "HSE06": 1.25}, "raises_the_upper_ends_levels_against_the_lowers_by_eV": {"r2SCAN": -0.77}}, {"relaxed_in": "r2SCAN", "place": "the seventh atomic layer of Si", "sort": "in place of Si", "height_over_the_boundary_A": -8.8, "neighbours": "4 Si at 2.42 Å", "replaces_atom": 101, "counts_as_the_interface": false, "energy_eV": {"r2SCAN": 0.88}, "raises_the_upper_ends_levels_against_the_lowers_by_eV": {"r2SCAN": -0.75}}, {"relaxed_in": "r2SCAN", "place": "the third atomic layer of Si", "sort": "in place of Si", "height_over_the_boundary_A": -3.2, "neighbours": "4 Si at 2.42 to 2.45 Å", "replaces_atom": 145, "counts_as_the_interface": true, "energy_eV": {"r2SCAN": 0.4, "HSE06": 0.46}, "electron_barrier_shift_eV": {"r2SCAN": 0.41, "HSE06": 0.52}}, {"relaxed_in": "r2SCAN", "place": "the second atomic layer of Si", "sort": "in place of Si", "height_over_the_boundary_A": -2.0, "neighbours": "4 Si at 2.40 to 2.44 Å and 1 Sc at 3.43 Å", "replaces_atom": 135, "counts_as_the_interface": true, "energy_eV": {"r2SCAN": 0.1}, "electron_barrier_shift_eV": {"r2SCAN": 0.23}}, {"relaxed_in": "r2SCAN", "place": "the second atomic layer of Si", "sort": "in place of Si", "height_over_the_boundary_A": -1.9, "neighbours": "4 Si at 2.42 to 2.48 Å and 1 Sc at 3.44 Å", "replaces_atom": 132, "counts_as_the_interface": true, "energy_eV": {"r2SCAN": 0.17}, "electron_barrier_shift_eV": {"r2SCAN": 0.24}}, {"relaxed_in": "r2SCAN", "place": "the first atomic layer of Si", "sort": "in place of Si", "height_over_the_boundary_A": -0.8, "neighbours": "4 Si at 2.41 to 2.47 Å and 2 Sc at 3.00 to 3.10 Å", "replaces_atom": 133, "counts_as_the_interface": true, "energy_eV": {"r2SCAN": 0.0, "HSE06": 0.0}, "electron_barrier_shift_eV": {"r2SCAN": 0.13, "HSE06": 0.2}}, {"relaxed_in": "r2SCAN", "place": "the third atomic layer of Sc₃Si₅", "sort": "in place of Si", "height_over_the_boundary_A": 3.0, "neighbours": "4 Si at 2.49 to 2.72 Å and 4 Sc at 2.85 Å", "replaces_atom": 168, "counts_as_the_interface": true, "energy_eV": {"r2SCAN": 0.09, "HSE06": 0.11}, "electron_barrier_shift_eV": {"r2SCAN": 0.0, "HSE06": 0.02}}, {"relaxed_in": "r2SCAN", "place": "the interior of Sc₃Si₅", "sort": "in place of Si", "height_over_the_boundary_A": 8.3, "neighbours": "4 Si at 2.52 to 2.72 Å and 6 Sc at 2.94 to 3.23 Å", "replaces_atom": 214, "counts_as_the_interface": false, "energy_eV": {"r2SCAN": -0.16, "HSE06": -0.17}}], "change_in_an_electrons_potential_energy": {"about": "In r²SCAN, with the dopant on that lowest site: the median over the other atoms in slices of 4 Å, against the deep atoms of Si.", "height_over_the_boundary_A": [-29, -27, -22, -18, -14, -10, -6, -2, 2, 6, 10, 14, 17], "eV": [0.0, 0.0, 0.0, 0.0, 0.0, 0.0, 0.0, 0.0, -0.13, -0.14, -0.13, -0.14, -0.13]}, "structures": {"about": "Cartesian positions in Å, both relaxed in r²SCAN. The doped one has the lowest site at the interface, and began from PET-MAD's relaxed structure. Atoms count from 1.", "cell": [[7.6993, 0.0, 0.0], [0.0, 11.5489, 0.0], [0.0, 0.0, 61.4403]], "boundary_z": 37.01, "held_atoms": [1, 2, 9, 10, 17, 18, 25, 26, 33, 34, 41, 42, 49, 50, 51, 52, 53, 54, 55, 56, 57, 58, 59, 60, 203, 204, 205, 206, 207, 208, 231, 232, 233, 234, 235, 236], "clean": ["Si 1.612 9.623 7.817", "Si 1.960 11.547 9.103", "Si 3.880 7.698 10.462", "Si 3.843 9.622 11.823", "Si 5.769 5.773 13.184", "Si 5.771 7.698 14.546", "Si 7.696 3.849 15.907", "Si 7.696 5.773 17.268", "Si 1.611 1.923 7.817", "Si 1.960 3.848 9.103", "Si 3.880 11.547 10.463", "Si 3.843 1.923 11.823", "Si 5.768 9.623 13.184", "Si 5.771 11.548 14.545", "Si 7.696 7.698 15.907", "Si 7.696 9.623 17.268", "Si 1.612 5.772 7.815", "Si 1.960 7.697 9.101", "Si 3.880 3.848 10.462", "Si 3.844 5.773 11.822", "Si 5.768 1.924 13.184", "Si 5.771 3.849 14.545", "Si 7.696 11.548 15.907", "Si 7.696 1.924 17.268", "Si 5.461 9.623 7.817", "Si 5.809 11.547 9.104", "Si 0.031 7.698 10.462", "Si 7.694 9.623 11.823", "Si 1.919 5.773 13.184", "Si 1.922 7.698 14.546", "Si 3.846 3.849 15.907", "Si 3.847 5.773 17.270", "Si 5.461 1.923 7.818", "Si 5.810 3.848 9.103", "Si 0.031 11.548 10.463", "Si 7.693 1.924 11.823", "Si 1.919 9.623 13.184", "Si 1.922 11.548 14.546", "Si 3.846 7.698 15.908", "Si 3.847 9.623 17.269", "Si 5.461 5.773 7.819", "Si 5.810 7.699 9.102", "Si 0.031 3.848 10.463", "Si 7.693 5.774 11.823", "Si 1.919 1.924 13.184", "Si 1.922 3.849 14.545", "Si 3.846 11.548 15.908", "Si 3.847 1.924 17.270", "H 0.139 9.620 7.616", "H 2.179 9.625 6.444", "H 0.138 1.923 7.613", "H 2.178 1.923 6.444", "H 0.140 5.771 7.607", "H 2.183 5.771 6.444", "H 6.030 9.625 6.444", "H 3.989 9.624 7.611", "H 3.988 1.925 7.616", "H 6.027 1.922 6.444", "H 6.025 5.771 6.445", "H 3.988 5.775 7.619", "Si 1.921 1.924 18.631", "Si 1.921 3.849 19.993", "Si 3.847 11.548 21.353", "Si 3.847 1.924 22.714", "Si 5.771 9.623 24.077", "Si 5.768 11.547 25.440", "Si 7.697 7.697 26.792", "Si 7.697 9.624 28.146", "Si 1.915 5.775 29.522", "Si 1.898 7.696 30.891", "Si 3.847 3.857 32.232", "Si 1.921 5.773 18.631", "Si 1.922 7.698 19.992", "Si 3.847 3.849 21.352", "Si 3.847 5.773 22.714", "Si 5.769 1.923 24.079", "Si 5.769 3.849 25.440", "Si 7.697 0.002 26.793", "Si 7.697 1.924 28.158", "Si 1.897 9.624 29.532", "Si 1.901 0.002 30.892", "Si 3.847 7.711 32.206", "Si 1.921 9.623 18.631", "Si 1.921 11.548 19.992", "Si 3.847 7.698 21.353", "Si 3.847 9.624 22.714", "Si 5.769 5.774 24.079", "Si 5.767 7.700 25.440", "Si 7.697 3.848 26.797", "Si 7.697 5.775 28.154", "Si 1.920 1.922 29.522", "Si 1.921 3.849 30.879", "Si 3.847 11.531 32.213", "Si 5.772 1.924 18.631", "Si 5.773 3.849 19.993", "Si 7.697 11.548 21.355", "Si 7.697 1.923 22.720", "Si 1.924 9.623 24.077", "Si 1.926 11.547 25.440", "Si 3.847 7.705 26.812", "Si 3.847 9.624 28.191", "Si 5.779 5.775 29.522", "Si 5.795 7.696 30.891", "Si 7.696 3.840 32.241", "Si 5.772 5.773 18.631", "Si 5.772 7.698 19.992", "Si 7.697 3.849 21.358", "Si 7.697 5.775 22.720", "Si 1.926 1.923 24.079", "Si 1.925 3.849 25.440", "Si 3.847 11.541 26.810", "Si 3.847 1.920 28.165", "Si 5.797 9.624 29.532", "Si 5.793 0.002 30.892", "Si 7.696 7.661 32.301", "Si 5.772 9.623 18.631", "Si 5.772 11.548 19.992", "Si 7.697 7.698 21.355", "Si 7.697 9.623 22.717", "Si 1.925 5.774 24.079", "Si 1.927 7.700 25.440", "Si 3.847 3.849 26.807", "Si 3.847 5.777 28.168", "Si 5.774 1.922 29.522", "Si 5.773 3.849 30.879", "Si 7.696 0.042 32.299", "Si 3.846 5.809 33.565", "Si 5.703 2.028 34.978", "Si 5.066 3.852 36.390", "Si 7.696 0.201 37.576", "Si 3.847 9.616 33.587", "Si 5.723 5.667 34.976", "Si 5.811 7.656 36.257", "Si 3.846 1.902 33.548", "Si 5.766 9.623 34.952", "Si 5.719 0.039 36.260", "Si 7.696 7.516 37.722", "Si 7.696 5.704 33.667", "Si 1.990 2.028 34.978", "Si 2.627 3.852 36.390", "Si 3.846 0.170 37.734", "Si 7.696 9.631 33.609", "Si 1.970 5.667 34.976", "Si 1.881 7.657 36.257", "Si 7.696 1.983 33.689", "Si 1.927 9.623 34.952", "Si 1.974 0.039 36.260", "Si 3.846 7.515 37.580", "Sc 5.730 5.645 38.665", "Sc 5.792 2.062 38.659", "Sc 5.774 9.625 38.505", "Si 7.696 8.463 40.031", "Si 7.696 11.102 39.849", "Si 7.696 3.878 39.493", "Si 7.696 1.880 40.725", "Si 7.696 5.928 40.666", "Sc 5.781 0.092 41.779", "Sc 5.760 7.609 41.782", "Sc 5.772 3.851 41.670", "Si 7.696 2.369 43.061", "Si 7.696 5.395 43.002", "Si 7.696 9.623 42.428", "Si 7.696 7.673 43.831", "Si 7.696 0.046 43.830", "Sc 1.963 5.645 38.665", "Sc 1.901 2.062 38.659", "Sc 1.918 9.625 38.506", "Si 3.846 8.142 39.850", "Si 3.846 10.765 40.042", "Si 3.846 3.824 39.543", "Si 3.846 1.756 40.666", "Si 3.846 5.828 40.740", "Sc 1.912 0.092 41.779", "Sc 1.932 7.609 41.782", "Sc 1.921 3.851 41.670", "Si 3.846 2.286 42.998", "Si 3.846 5.348 43.068", "Si 3.846 9.626 42.438", "Si 3.846 7.661 43.840", "Si 3.846 0.022 43.839", "Sc 5.782 5.914 44.964", "Sc 5.764 1.788 44.961", "Sc 5.775 9.625 44.739", "Si 7.696 8.082 46.165", "Si 7.696 11.174 46.166", "Si 7.696 3.846 45.509", "Si 7.696 1.919 46.977", "Si 7.696 5.784 46.978", "Sc 5.770 0.152 48.126", "Sc 5.772 7.549 48.126", "Sc 5.769 3.851 47.872", "Si 7.696 2.297 49.312", "Si 7.696 5.402 49.315", "Si 7.696 9.626 48.685", "Si 7.696 7.701 50.164", "Si 7.696 -0.001 50.164", "Sc 5.771 5.949 51.251", "Sc 5.772 1.751 51.251", "Sc 5.772 9.624 51.050", "Si 7.696 8.220 52.550", "Si 7.696 11.029 52.549", "Si 7.696 3.850 51.865", "Si 7.696 1.890 53.252", "Si 7.696 5.809 53.252", "Sc 5.771 0.134 54.376", "Sc 5.771 7.565 54.376", "Sc 5.771 3.849 54.126", "Si 7.696 9.624 54.940", "Sc 1.911 5.914 44.963", "Sc 1.928 1.788 44.961", "Sc 1.917 9.625 44.739", "Si 3.846 8.094 46.174", "Si 3.846 11.153 46.172", "Si 3.846 3.856 45.514", "Si 3.846 1.911 46.975", "Si 3.846 5.789 46.975", "Sc 1.922 0.152 48.126", "Sc 1.920 7.549 48.126", "Sc 1.924 3.851 47.872", "Si 3.846 2.293 49.312", "Si 3.847 5.407 49.311", "Si 3.846 9.624 48.685", "Si 3.846 7.702 50.164", "Si 3.846 -0.002 50.165", "Sc 1.922 5.949 51.251", "Sc 1.921 1.751 51.251", "Sc 1.921 9.624 51.050", "Si 3.847 8.220 52.549", "Si 3.847 11.027 52.550", "Si 3.847 3.849 51.864", "Si 3.846 1.890 53.252", "Si 3.846 5.809 53.252", "Sc 1.922 0.134 54.376", "Sc 1.922 7.565 54.376", "Sc 1.922 3.849 54.126", "Si 3.846 9.624 54.940"], "doped": ["Si 1.612 9.623 7.774", "Si 1.960 11.547 9.059", "Si 3.880 7.696 10.419", "Si 3.843 9.620 11.781", "Si 5.768 5.770 13.143", "Si 5.771 7.695 14.505", "Si 7.695 3.844 15.867", "Si 7.695 5.768 17.230", "Si 1.611 1.923 7.774", "Si 1.960 3.848 9.059", "Si 3.880 11.546 10.420", "Si 3.843 1.922 11.781", "Si 5.768 9.620 13.143", "Si 5.771 11.544 14.505", "Si 7.695 7.694 15.868", "Si 7.695 9.619 17.230", "Si 1.612 5.772 7.772", "Si 1.960 7.697 9.058", "Si 3.880 3.847 10.420", "Si 3.844 5.771 11.781", "Si 5.768 1.921 13.143", "Si 5.771 3.845 14.505", "Si 7.695 11.543 15.867", "Si 7.695 1.919 17.230", "Si 5.461 9.623 7.773", "Si 5.809 11.547 9.060", "Si 0.031 7.697 10.420", "Si 7.693 9.621 11.781", "Si 1.919 5.771 13.143", "Si 1.921 7.695 14.506", "Si 3.846 3.844 15.868", "Si 3.846 5.768 17.231", "Si 5.461 1.923 7.775", "Si 5.810 3.848 9.060", "Si 0.031 11.546 10.420", "Si 7.693 1.922 11.781", "Si 1.919 9.620 13.143", "Si 1.921 11.545 14.506", "Si 3.846 7.694 15.869", "Si 3.846 9.619 17.231", "Si 5.461 5.773 7.775", "Si 5.810 7.699 9.059", "Si 0.031 3.847 10.420", "Si 7.693 5.772 11.781", "Si 1.919 1.921 13.143", "Si 1.921 3.845 14.505", "Si 3.846 11.544 15.868", "Si 3.846 1.919 17.231", "H 0.139 9.620 7.573", "H 2.179 9.625 6.401", "H 0.138 1.923 7.570", "H 2.178 1.923 6.401", "H 0.140 5.771 7.563", "H 2.183 5.771 6.400", "H 6.030 9.625 6.401", "H 3.989 9.624 7.567", "H 3.988 1.925 7.572", "H 6.027 1.922 6.401", "H 6.025 5.771 6.402", "H 3.988 5.775 7.576", "Si 1.920 1.918 18.593", "Si 1.920 3.842 19.956", "Si 3.846 11.541 21.317", "Si 3.846 1.917 22.681", "Si 5.770 9.613 24.039", "Si 5.768 11.534 25.404", "Si 7.694 7.687 26.760", "Si 7.694 9.609 28.119", "Si 1.915 5.770 29.494", "Si 1.898 7.683 30.881", "Si 3.832 3.846 32.194", "Si 1.920 5.767 18.593", "Si 1.921 7.692 19.954", "Si 3.845 3.841 21.317", "Si 3.845 5.766 22.678", "Si 5.768 1.915 24.046", "Si 5.769 3.844 25.404", "Si 7.694 -0.013 26.762", "Si 7.690 1.914 28.120", "Si 1.897 9.606 29.506", "Si 1.900 0.000 30.842", "Si 3.848 7.696 32.203", "Si 1.921 9.618 18.592", "Si 1.920 11.542 19.956", "Si 3.845 7.691 21.316", "Si 3.845 9.615 22.678", "Si 5.768 5.767 24.041", "Si 5.766 7.691 25.405", "Si 7.694 3.842 26.765", "Si 7.694 5.767 28.127", "Si 1.921 1.910 29.467", "Si 1.922 3.828 30.826", "Si 3.834 11.521 32.172", "Si 5.771 1.918 18.593", "Si 5.772 3.842 19.957", "Si 7.696 11.541 21.320", "Si 7.696 1.915 22.686", "Si 1.922 9.614 24.043", "Si 1.925 11.536 25.408", "Si 3.847 7.695 26.779", "Si 3.846 9.610 28.162", "Si 5.776 5.767 29.497", "Si 5.792 7.683 30.876", "Si 7.711 3.824 32.195", "Si 5.771 5.767 18.593", "Si 5.771 7.692 19.955", "Si 7.696 3.841 21.322", "Si 7.696 5.768 22.683", "Si 1.924 1.914 24.047", "Si 1.923 3.841 25.408", "Si 3.848 11.526 26.776", "Si 3.853 1.910 28.122", "Si 5.794 9.608 29.507", "Si 5.790 -0.010 30.863", "Si 7.692 7.646 32.292", "Si 5.771 9.618 18.593", "Si 5.771 11.542 19.956", "Si 7.696 7.691 21.317", "Si 7.696 9.615 22.680", "Si 1.924 5.766 24.045", "Si 1.925 7.691 25.408", "Si 3.848 3.843 26.772", "Si 3.846 5.769 28.139", "Si 5.772 1.912 29.492", "Si 5.771 3.839 30.853", "Si 7.706 0.034 32.254", "Si 3.844 5.779 33.551", "Si 5.698 2.023 34.939", "Si 5.053 3.804 36.365", "Si 7.697 0.205 37.547", "Si 3.847 9.622 33.565", "Si 5.728 5.574 34.934", "Al 5.846 7.630 36.184", "Si 3.839 1.890 33.510", "Si 5.770 9.674 34.915", "Si 5.724 0.060 36.223", "Si 7.730 7.525 37.771", "Si 7.698 5.668 33.640", "Si 1.982 2.017 34.941", "Si 2.618 3.825 36.370", "Si 3.850 0.177 37.689", "Si 7.696 9.638 33.579", "Si 1.965 5.656 34.968", "Si 1.869 7.649 36.268", "Si 7.692 1.971 33.648", "Si 1.924 9.605 34.930", "Si 1.971 0.031 36.229", "Si 3.832 7.538 37.593", "Sc 5.725 5.658 38.576", "Sc 5.792 2.065 38.622", "Sc 5.771 9.592 38.447", "Si 7.720 8.489 40.041", "Si 7.695 11.114 39.818", "Si 7.696 3.887 39.461", "Si 7.695 1.892 40.701", "Si 7.695 5.944 40.634", "Sc 5.784 0.105 41.763", "Sc 5.765 7.611 41.768", "Sc 5.774 3.866 41.640", "Si 7.696 2.373 43.037", "Si 7.694 5.411 42.975", "Si 7.696 9.632 42.425", "Si 7.692 7.680 43.822", "Si 7.696 0.054 43.822", "Sc 1.968 5.670 38.627", "Sc 1.903 2.056 38.635", "Sc 1.923 9.623 38.480", "Si 3.822 8.161 39.863", "Si 3.853 10.805 39.998", "Si 3.847 3.842 39.512", "Si 3.851 1.773 40.643", "Si 3.849 5.843 40.712", "Sc 1.914 0.111 41.766", "Sc 1.933 7.599 41.801", "Sc 1.921 3.864 41.647", "Si 3.848 2.284 42.974", "Si 3.848 5.375 43.036", "Si 3.849 9.637 42.409", "Si 3.852 7.677 43.833", "Si 3.849 0.024 43.824", "Sc 5.781 5.916 44.955", "Sc 5.766 1.796 44.953", "Sc 5.778 9.633 44.736", "Si 7.696 8.077 46.157", "Si 7.698 11.189 46.158", "Si 7.697 3.850 45.498", "Si 7.697 1.929 46.971", "Si 7.697 5.784 46.971", "Sc 5.771 0.157 48.121", "Sc 5.773 7.551 48.121", "Sc 5.769 3.855 47.871", "Si 7.696 2.295 49.308", "Si 7.696 5.407 49.309", "Si 7.697 9.629 48.681", "Si 7.697 7.704 50.161", "Si 7.697 -0.001 50.161", "Sc 5.772 5.951 51.248", "Sc 5.772 1.752 51.249", "Sc 5.772 9.626 51.048", "Si 7.696 8.218 52.547", "Si 7.696 11.031 52.547", "Si 7.696 3.851 51.862", "Si 7.696 1.890 53.252", "Si 7.696 5.809 53.252", "Sc 5.771 0.134 54.376", "Sc 5.771 7.565 54.376", "Sc 5.771 3.849 54.126", "Si 7.696 9.624 54.940", "Sc 1.913 5.915 44.955", "Sc 1.929 1.797 44.951", "Sc 1.916 9.633 44.734", "Si 3.848 8.093 46.168", "Si 3.846 11.168 46.160", "Si 3.847 3.859 45.511", "Si 3.847 1.918 46.970", "Si 3.847 5.791 46.970", "Sc 1.924 0.157 48.121", "Sc 1.921 7.551 48.121", "Sc 1.925 3.855 47.871", "Si 3.847 2.295 49.309", "Si 3.847 5.413 49.306", "Si 3.847 9.627 48.681", "Si 3.847 7.706 50.160", "Si 3.847 -0.001 50.162", "Sc 1.922 5.950 51.248", "Sc 1.922 1.752 51.249", "Sc 1.922 9.626 51.048", "Si 3.847 8.217 52.546", "Si 3.847 11.030 52.548", "Si 3.847 3.849 51.862", "Si 3.847 1.890 53.252", "Si 3.847 5.809 53.252", "Sc 1.922 0.134 54.376", "Sc 1.922 7.565 54.376", "Sc 1.922 3.849 54.126", "Si 3.847 9.624 54.940"]}, "notes_on_the_results": {"warnings": ["In r²SCAN a site in the third atomic layer of Sc₃Si₅ is only 0.09 eV over the interface's lowest and gives a shift of +0.00 eV, so the shift hangs on which is taken.", "In r²SCAN a site about halfway to the interior of Si differs from the like site there by −0.20 eV, so that reference depends on its depth or its neighbours.", "In r²SCAN Al lies lower inside Sc₃Si₅ than on any site that was found at the interface."]}, "run_times": ["r²SCAN relaxation in our DFT code, 32 runs (236 to 237 atoms): 315 to 690 s each on 16 vCPUs (AMD EPYC).", "search of the dopant's sites with the learned potential PET-MAD (236 atoms): 1,498 s on 16 vCPUs (AMD EPYC).", "r²SCAN single point in our DFT code, 17 runs (2 to 236 atoms): 3 to 722 s each on 16 vCPUs (AMD EPYC).", "r²SCAN single point in our DFT code, 13 runs (236 to 472 atoms): 253 to 780 s each on 32 vCPUs (AMD EPYC).", "run in our DFT code that needed a larger machine (236 atoms): 355 s on 16 vCPUs (AMD EPYC).", "HSE06 single point in our DFT code, 10 runs (236 atoms): 110 to 457 s each on 32 vCPUs (AMD EPYC).", "HSE06 single point in our DFT code (236 atoms): 242 s on 16 vCPUs (AMD EPYC).", "run in our DFT code that needed a larger machine (236 atoms): 348 s on 32 vCPUs (AMD EPYC).", "run in our DFT code that needed a larger machine (236 atoms): 275 s on 60 vCPUs (Intel Xeon).", "HSE06 single point in our DFT code (236 atoms): 499 s on 60 vCPUs (Intel Xeon).", "r²SCAN relaxation in our DFT code, 5 runs (472 atoms): 457 to 1,100 s each on 32 vCPUs (AMD EPYC).", "r²SCAN band edges of a bulk crystal in our DFT code, 2 runs (2 atoms): 5 s each on 16 vCPUs (AMD EPYC).", "HSE06 band edges of a bulk crystal in our DFT code (2 atoms): 7 s on 16 vCPUs (AMD EPYC)."]}